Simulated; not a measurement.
{"formula": "YBiSe3", "space_group": "P2_1/m", "property": "point defect", "of": {"defect": "Mg on Y's site"}, "method": {"name": "HSE06 supercell at one k-point, with the atoms held where r²SCAN+rVV10 left them after a search in PBEsol, and corrected for its size", "program": "VASP 6.6.1, with our DFT code for the band gap and the permittivities, and pydefect 0.10.1 for the correction"}, "notes": ["Charges from +1 to −1 were calculated, in a supercell of 50 atoms whose images lie 10.9 Å apart. There, at one mean-value k-point, away from Γ, VASP relaxed nine defect structures with PBEsol, and then, with r²SCAN+rVV10, the best at each charge that the defect held. A relaxation stops, often at its first step in the second functional, once it is predicted to gain under 4 meV more in the first or 8 meV in the second, and that gain is counted. One that runs out of steps may have up to 50 meV left. The size correction (after Kumagai and Oba) uses a static permittivity of 12 to 38 by axis.", "Only the nearest neighbours are listed, so longer bonds may be left out.", "A shallow level's depth isn't the hybrid's own, since the model takes its mass and permittivity from the study in r²SCAN.", "The remaining notes are on the crystal's structure and ground state.", "Without spin–orbit coupling, the gap in r²SCAN+rVV10 of a compound of Pb, Bi or Po can be far wider than the real one, as it is in PbTe and Bi₂Te₃.", "With spin–orbit coupling a gap in r²SCAN+rVV10 is usually too narrow, so it needn't be nearer the real one than the gap without."], "caution": "Some of these results are doubtful; see the notes after them.", "structure": {"cell": {"a": 7.117, "b": 4.118, "c": 10.389, "beta": 100.81}, "sites": [["Y", "2e", 0.235, 0.25, 0.4784], ["Bi", "2e", 0.3505, 0.25, 0.8555], ["Se", "2e", 0.5559, 0.25, 0.3531], ["Se", "2e", 0.748, 0.25, -0.0154], ["Se", "2e", 0.9761, 0.25, 0.6638]], "relaxed_in": "r²SCAN+rVV10", "starting_structure": "a calculated one from the Alexandria database"}, "values": {"host_band_gap_eV": 1.92, "stable_charges": [0, -1], "transition_levels": [{"charges": "0/-1", "above_valence_band_eV": 0.01, "below_conduction_band_eV": 1.9, "kind": "shallow acceptor"}]}, "ground_state": {"method": "r²SCAN+rVV10", "program": "our DFT code", "energy_above_hull_meV_per_atom": 36, "magnetic_order": "none"}, "notes_on_the_results": {"notes": ["VASP then ran HSE06 on two of the defect's structures and on the perfect cell, with the atoms held. Those are the states that were stable in r²SCAN or might become so, and the hybrid hasn't tested any other charge. The valence-band top is the perfect cell's highest level, moved by r²SCAN's step from its k-point to the true top, and the gap of 1.9 eV is HSE06's by our DFT code. These values leave out spin–orbit coupling, which narrows the ground state's gap by 0.78 eV.", "As the Fermi level rises through the gap, the defect's charge goes from 0 to −1. (0/−1) is shallow: no deeper state of its hole was found, and a hydrogen-like model with a calculated band mass of 0.66 free-electron masses binds it by roughly 0.015 eV. No positive state was found to be stable in the gap.", "Counting from the valence-band top, the study from r²SCAN+rVV10's energies, in the same gap, has (0/−1) shallow, about 0.015 eV from the valence-band top by a hydrogen-like model.", "At a charge of −1, it has 6 Se at 2.71 to 2.94 Å, where Y had 6 Se at 2.80 to 2.92 Å.", "In HSE06 some of the charge is in a band at a charge of 0, so that state is left out.", "These further numbers aren't settled. A state at a charge of 0 isn't counted, since some of the charge is in a band. If it is counted, then by HSE06's own states, at 0 and −1, (0/−1) lies 0.04 eV inside the valence band. The energy of so spread a hole depends on the cell. At its one k-point, the perfect crystal's highest filled level lies 0.21 eV below the valence-band top, and the hole gains up to 0.09 eV by exchange with itself."], "on_the_method": {"known_error": "Only two deep acceptors' levels were checked, which were 0.06 and 0.13 eV deeper than measured."}}, "run_times": {"this_property": ["Our DFT code, r²SCAN single point, 2 runs (10 atoms): 10 s (36 k-points) and 18 s (144 k-points) on 4 vCPUs (AMD EPYC).", "Our DFT code, r²SCAN single point with band energies (10 atoms, 36 k-points, bands at 89 k-points): 8 s on 16 vCPUs (AMD EPYC).", "Our DFT code, r²SCAN single point with band energies, 2 runs (10 atoms, 36 k-points): 14 s (bands at 19 k-points) and 16 s (bands at 41 k-points) on 4 vCPUs (AMD EPYC).", "Our DFT code, HSE06 single point with band energies (10 atoms, 36 k-points, bands at 5 k-points): 2.4 min on 16 vCPUs (AMD EPYC).", "Our DFT code, r²SCAN single point with band energies (10 atoms, 72 k-points, bands at 4 k-points): 16 s on 4 vCPUs (AMD EPYC).", "Our DFT code, r²SCAN DFPT Γ-point phonons, permittivity and Born charges with their ground state (10 atoms, 48 k-points, further k-points of its own for the field's response): 1.7 min on 16 vCPUs (AMD EPYC).", "pydefect, finite-size charge corrections, 13 runs: 2 to 5 s each on 4 vCPUs, summing to 38 s.", "Its runs, timed or not, include those on the perfect crystal, and the semilocal search for the defect's structures."]}}